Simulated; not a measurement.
{"formula": "Tb3Fe5O12", "space_group": "Ia-3d", "property": "Bader charges", "method": {"name": "r²SCAN+U (U = 2.5 eV on Fe), with Bader's analysis of the density", "program": "our DFT code", "known_error": "In our tests on ten compounds of lanthanides with 4f in the core, our DFT code's charge on the lanthanide was 0.03 to 0.08 e higher than VASP's, and no other element's differed by more."}, "notes": ["Sites are numbered by element in the order of the structure's list, and are given only where an element's atoms differ by 0.05 e or more.", "A Bader charge is not an oxidation state: in a salt it's usually smaller, and in an alloy it also counts how the atoms share the space.", "Our own script averages the atoms' charges, and gives any maximum of the density on a bond between two like atoms of a non-metal or metalloid to those atoms.", "The remaining notes are on the crystal's structure and ground state.", "Tb is calculated as trivalent, with its 4f electrons held in the core, so their moment and levels are left out. Its PAW file is pslibrary's, regenerated with an added f projector that was set by agreement with VASP.", "Tb's filled 4f level can really lie above the anions' bands, and narrow the gap greatly.", "In our tests on oxides, the gap in r²SCAN with a U missed measured ones by 0.5 eV on average, and was about as often too wide as too narrow.", "r²SCAN+U can choose the wrong magnetic order, or give one to a crystal that really has none."], "values": {"mean_charges_e": {"Tb": 2.23, "Fe": 1.84, "O": -1.33}, "charges_of_unlike_sites_e": {"Fe1": 1.94, "Fe2": 1.78}, "mean_basin_volumes_Å3": {"Tb": 13.4, "Fe": 8.7, "O": 13.0}}, "structure": {"cell": {"a": 12.414}, "sites": [["Tb", "24c", 0.125, 0, 0.25], ["Fe", "16a", 0, 0, 0], ["Fe", "24d", 0.375, 0, 0.25], ["O", "96h", 0.0272, 0.0567, 0.6505]], "relaxed_in": "r²SCAN+U (U = 2.5 eV on Fe)", "starting_structure": "a measured one from the Crystallography Open Database"}, "ground_state": {"method": "r²SCAN+U", "program": "our DFT code", "energy_above_hull_meV_per_atom": 0, "magnetic_order_without_4f_moments": "ferrimagnetic"}, "run_times": {"this_property": ["Our DFT code, r²SCAN+U single point with Bader charges (80 atoms, 4×4×4 k-mesh, spin-polarised): 5.0 min on 16 vCPUs (Intel Xeon)."]}}